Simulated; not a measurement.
{"formula": "FeC5N2H9Cl4", "space_group": "P2_1", "property": "a calculation that gave no result", "of": {"calculation": "magnetocrystalline anisotropy", "settings": {"functional": "r2SCAN", "self-consistent": false}}, "method": {"name": "magnetocrystalline anisotropy, for the crystal as relaxed in r²SCAN+rVV10", "program": "dft"}, "notes": ["The remaining notes are on the crystal's structure and ground state.", "Without a U, the gap in r²SCAN+rVV10 of a compound with moments on an open d shell can be several times too narrow.", "r²SCAN+rVV10 can choose the wrong magnetic order, or give one to a crystal that really has none."], "caution": "The crystal's structure or ground state is in some doubt; see the notes after the results.", "structure": {"cell": {"a": 6.169, "b": 13.748, "c": 6.452, "beta": 90.01}, "sites": [["N", "2a", 0.0994, 0, 0.1212], ["N", "2a", 0.0636, 0.3975, 0.0793], ["H", "2a", -0.1652, 0.5188, 0.5629], ["H", "2a", 0.0139, 0.1136, 0.3185], ["H", "2a", 0.1823, 0.8852, 0.6864], ["H", "2a", 0.2696, 0.3529, 0.3179], ["H", "2a", 0.1592, 0.2578, 0.1618], ["H", "2a", 0.2971, 0.1008, 0.2673], ["H", "2a", 0.2154, 0.4448, 0.797], ["H", "2a", 0.388, 0.0197, 0.9412], ["H", "2a", 0.3676, 0.3329, 0.0616], ["Fe", "2a", 0.2526, 0.6926, 0.2473], ["C", "2a", 0.1463, 0.0625, 0.2976], ["C", "2a", 0.1321, 0.9186, 0.8297], ["C", "2a", 0.0803, 0.4473, 0.9029], ["C", "2a", 0.2344, -0.0167, 0.956], ["C", "2a", 0.2257, 0.331, 0.1613], ["Cl", "2a", 0.0982, 0.2079, 0.7137], ["Cl", "2a", 0.3278, 0.6771, 0.9148], ["Cl", "2a", 0.4058, 0.8269, 0.3644], ["Cl", "2a", 0.3584, 0.5589, 0.4062]], "relaxed_in": "r²SCAN+rVV10", "starting_structure": "a measured one from the Crystallography Open Database"}, "ground_state": {"method": "r²SCAN+rVV10", "program": "dft", "energy_above_hull_meV_per_atom": 176, "magnetic_order": "antiferromagnetic"}, "notes_on_the_results": {"notes": ["The anisotropy is not settled, since second variation comes out unstable, and self-consistent runs alone aren't made for an order of so low a symmetry. The finest k-mesh has 16 points, with a smearing of 0.05 eV. An unstable response may be the method's fault, or the calculated collinear order may be no minimum.", "The remaining notes are on the crystal's structure and ground state.", "The crystal's relaxation moved far from the starting structure.", "Its volume ends 9% smaller than in the measured structure from which it began. The calculation leaves out thermal and zero-point expansion."]}, "run_times": {"this_calculation": ["r²SCAN single point with force-theorem magnetic anisotropy, stopped by an error, 3 runs (42 atoms, 16 k-points, spin-polarised): 2.8 to 5.5 min each on 16 vCPUs (Intel Xeon), summing to 11 min.", "r²SCAN single point (42 atoms, 16 k-points, spin-polarised): 52 s on 16 vCPUs (Intel Xeon).", "pymatgen, Ewald sums of magnetic dipoles: 1 s on 4 vCPUs (Intel Xeon).", "Together these used 3.3 vCPU-hours."]}}